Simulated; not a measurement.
{"formula": "FeMoO4", "space_group": "C2/m", "property": "lattice thermal conductivity", "of": {"temperature_K": 300}, "method": {"name": "harmonic phonons by finite displacements in r²SCAN+U", "program": "Our DFT code for the forces and phonopy 4.13 for the interpolation, with our own scripts for the force constants and sums", "known_error": "In our tests of r²SCAN, 11 of 136 crystals with a measured structure had an imaginary mode, and in 7 crystals whose lowest mode was at 20i to 73i cm⁻¹, VASP's lay within 9 cm⁻¹ of it."}, "notes": ["Wavevectors q are in the reciprocal axes of the conventional cell.", "The remaining notes are on the crystal's structure and ground state.", "In our tests on oxides, the gap in r²SCAN with a U missed measured ones by 0.5 eV on average, and was about as often too wide as too narrow.", "r²SCAN+U can choose the wrong magnetic order, or give one to a crystal that really has none."], "caution": "Some of these results are doubtful; see the notes after them.", "values": {"conductivity_W_per_m_K": null}, "structure": {"cell": {"a": 10.35, "b": 9.374, "c": 7.111, "beta": 106.38}, "sites": [["Fe", "4g", 0, 0.1822, 0], ["Fe", "4i", 0.2042, 0, 0.3569], ["Mo", "4h", 0, 0.2483, 0.5], ["Mo", "4i", 0.2669, 0, 0.8995], ["O", "4i", 0.1406, 0, 0.0371], ["O", "4i", 0.1934, 0, 0.6436], ["O", "8j", 0.0428, 0.153, 0.3041], ["O", "8j", 0.1365, 0.3461, 0.0367], ["O", "8j", 0.139, 0.3549, 0.6068]], "relaxed_in": "r²SCAN+U (U = 2.5 eV on Fe and 2.7 eV on Mo)", "starting_structure": "a calculated one from the Materials Project"}, "ground_state": {"method": "r²SCAN+U", "program": "our DFT code", "energy_above_hull_meV_per_atom": 19, "magnetic_order": "antiferromagnetic"}, "notes_on_the_results": {"notes": ["No conductivity was calculated, since the Boltzmann equation needs every phonon to be real.", "There are imaginary modes at 6 of the 6 wavevectors that were calculated. The lowest calculated mode is 94i cm⁻¹ at q = (1, 0, 1/2). It has 72% of its kinetic energy on O and 28% on Mo. O moves furthest. So the crystal would distort at 0 K, unless zero-point motion prevents it. Heat can make such a structure stable, which harmonic phonons can't show.", "The remaining notes are on the crystal's structure and ground state.", "Another structure of this formula, one built by analogy with a form of MnMoO₄, in space group P2/c, lies 11 meV per atom below the crystal."]}, "run_times": {"this_property": ["Our DFT code, r²SCAN+U single point, 177 runs (spin-polarised): from 53 s (48 atoms, 48 k-points) to 18 min (96 atoms, 24 k-points) on 16 vCPUs, summing to 27 h.", "Our DFT code, PBEsol+U single point, 3 runs (48 atoms, spin-polarised): from 39 s (18 k-points) to 92 s (60 k-points) on 4 vCPUs, summing to 3.1 min.", "Our DFT code, PBEsol+U search for the lowest filling of the orbitals (48 atoms, 6 k-points, spin-polarised, light settings): 8.8 min on 16 vCPUs (AMD EPYC).", "Our DFT code, PBEsol+U relaxation (48 atoms, 18 k-points, spin-polarised, 6 steps): 2.2 min on 4 vCPUs (Intel Xeon 6975P-C).", "Our DFT code, PBEsol+U single point with band energies (48 atoms, 60 k-points, bands at 55 k-points, spin-polarised): 2.0 min on 16 vCPUs (AMD EPYC).", "Our DFT code, PBEsol+U single point with band energies (48 atoms, 60 k-points, bands at 28 k-points, spin-polarised): 2.2 min on 4 vCPUs (Intel Xeon 6975P-C).", "Our DFT code, PBEsol+U DFPT permittivity and Born charges with their ground state (48 atoms, 24 k-points, 64-point k-mesh for the field's response in a reduced basis, spin-polarised): 12 min on one H100 GPU.", "phonopy, phonon spectrum and thermal properties from given force constants (24 atoms): 7 s on 4 vCPUs (AMD EPYC).", "phonopy, phonon density of states from given force constants (24 atoms): 3 s on 4 vCPUs (AMD EPYC).", "Together these used 439 vCPU-hours and 12 min of an H100."]}}